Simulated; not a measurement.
{"formula": "PbMn3(CO3)4", "space_group": "R32", "property": "altermagnetism and spin splitting", "method": {"name": "r²SCAN+U (U = 1.7 eV on Mn)", "program": "dft", "known_error": "Its classing of a given order agreed with a second analysis for all 137 antiferromagnets in our tests, so it is as sure as the calculated order and structure."}, "notes": ["These values belong to the calculated collinear order, which may well not be the real one, and another order would have others.", "The values leave out spin–orbit coupling.", "The remaining notes are on the crystal's structure and ground state.", "In our tests on oxides of divalent Mn or Ni, the gap in r²SCAN with a U was mostly too narrow, by up to 1.8 eV.", "With spin–orbit coupling a gap in r²SCAN+U is usually too narrow, so it needn't be nearer the real one than the gap without.", "r²SCAN+U can choose the wrong magnetic order, or give one to a crystal that really has none."], "caution": "The crystal's structure or ground state is in some doubt; see the notes after the results.", "structure": {"cell": {"a": 9.841, "c": 8.22}, "sites": [["Pb", "3a", 0, 0, 0], ["Mn", "9d", 0.5401, 0, 0], ["C", "3b", 0, 0, 0.5], ["C", "9e", 0.4579, 0, 0.5], ["O", "9e", 0.5891, 0, 0.5], ["O", "9e", 0.869, 0, 0.5], ["O", "18f", 0.0042, 0.2079, 0.1853]], "relaxed_in": "r²SCAN+U (U = 1.7 eV on Mn)", "starting_structure": "a calculated one from the Alexandria database"}, "values": {"is_altermagnet": false, "largest_spin_moment_within_a_sphere_μB": 4.25}, "ground_state": {"method": "r²SCAN+U", "program": "dft", "energy_above_hull_meV_per_atom": 16, "magnetic_order": "antiferromagnetic"}, "notes_on_the_results": {"notes": ["In the calculated order, spins are parallel out to 3.49 Å, and opposed in 2/3 of the Mn–Mn pairs at 4.46 Å and in 2/3 at 4.97 Å. The real crystal's pattern can be another.", "It isn't an altermagnet, since a translation takes one spin's atoms to the other's, which makes the two spins' bands the same at every k-point. None of the orders that were searched is one.", "The remaining notes are on the crystal's structure and ground state.", "The ground state's band edges weren't searched for again with spin–orbit coupling, so its gap with that may be too wide."]}}